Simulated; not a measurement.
{"property": "migration barrier of a dopant or an impurity", "host": "LiTaO3", "host_structure": "rhombohedral", "guest": "Mo", "defect": "interstitial Mo", "charge": 2, "unpaired_electrons": 2, "choice_of_charge": "A rough first look in r²SCAN tried the charges +6, +5, +4, +3 and +2. This one was taken as the lowest of those over part of the gap. It needn't be the stable one at a given Fermi level.", "definition": "The highest point of the lowest path that was found on which the guest can travel without end in at least one direction, counted from the defect's lowest form (a form is a relaxed local minimum), at a fixed charge and spin. As for diffusion in equilibrium, the path needn't pass through that form, though a guest that starts there has to get out of it first. The guest may take a host atom's site while that atom stays beside it (within 3.3 Å for the lowest form, unless the path has a lower one, and about 4.7 Å on the way, or 0.3 Å more in the larger cell). It leaves out the energy to form the defect, and any trapping at others.", "method": "Plane-wave PAW DFT in our DFT code, on the host's r²SCAN lattice, with the supercell fixed and all atoms free. Forms were relaxed from many starts and joined by climbing-image elastic bands, in r²SCAN at 420 eV, in 80 sites with one mean-value k-point. The search then went on from its low forms and hops in 250 sites with the Γ point. In all it took 155 relaxations and 125 bands in r²SCAN. r²SCAN's barrier is from single points on the deciding structures, at 520 eV with one mean-value k-point. HSE06's adds to each of those the change from r²SCAN to HSE06 in the 80-site cell, where both relaxed the forms and the bands. HSE06 had no search of its own. The number of unpaired electrons was held, and a path on which it changes could be lower. A charged cell has a uniform background, and no correction, which would nearly cancel in a barrier. There is no zero-point, thermal, spin–orbit or added dispersion term.", "known_errors": "Against measured barriers of interstitials, r²SCAN missed 13 in covalent semiconductors, mostly silicon, by 0.11 eV on average (at worst 0.75 too low); 5 of H, Li and He in TiO₂, SnO₂ and In₂O₃ by 0.42 eV on average (at worst 1.15 too low); and 10 loosely measured ones, most in nitrides, by 0.43 eV on average (at worst 1.15 too low). HSE06 did about as well. None was of a halogen or in HfO₂, ZrO₂ or Al₂O₃, and a measured barrier can include trapping or be along a harder direction. The search can miss a lower form or path. A second one, with other random starts and twice the effort, moved 3 of 97 barriers by over 0.1 eV. VASP, on the same structures, came within 0.02 eV of 18 r²SCAN barriers of closed-shell defects in hosts with a gap, on average, and 0.11 at worst.", "migration_barrier_eV": {"r2SCAN": 2.52, "HSE06": 2.46}, "r2SCAN_barrier_is_for_travel": "in all three dimensions, to within about 0.05 eV", "directions": {"about": "These are r²SCAN's as relaxed, and those by extent count from form A. Directions and planes are in the conventional cell, and stand for their equivalents, which together may span more dimensions than one path does. All but the lowest had a lighter search, and so are upper bounds.", "r2SCAN_barriers_by_extent_of_travel_eV": {"within the (0 0 1) plane": 2.52, "in all three dimensions": 2.56}, "if_it_never_rests_on_a_host_site": {"r2SCAN_barrier_eV": 2.76, "from_a_form_whose_r2SCAN_energy_is_eV": 0.21, "which_is": "Mo between the sites. Nearest to the guest are 6 O at 2.09 to 2.14 Å, 1 Li at 2.35 Å and 1 Ta at 2.47 Å."}}, "path": {"about": "Structures and energies here are r²SCAN's as relaxed, before the final single points, and energies count from form A. A letter stands for all of a form's copies by symmetry, and a hop may be taken either way. Up to five of the lowest forms are listed, with those on the path. Other atoms than those named may lie well off their sites.", "forms": {"A": {"r2SCAN_energy_eV": 0.0, "is": "Mo 0.4 Å from a site of Li, with a displaced Li atom 3.1 Å from it. Nearest to the guest are 6 O at 2.13 to 2.14 Å and 1 Ta at 2.65 Å."}, "B": {"r2SCAN_energy_eV": 0.18, "is": "Mo between the sites, with a displaced Li atom 3.7 Å from it. Nearest to the guest are 6 O at 2.13 to 2.15 Å and 1 Ta at 2.52 Å."}, "C": {"r2SCAN_energy_eV": 0.21, "is": "Mo between the sites. Nearest to the guest are 6 O at 2.09 to 2.14 Å, 1 Li at 2.35 Å and 1 Ta at 2.47 Å."}, "D": {"r2SCAN_energy_eV": 0.46, "is": "Mo 0.5 Å from a site of Li, with a displaced Li atom 2.3 Å from it. Nearest to the guest are 6 O at 2.09 to 2.15 Å, 1 Li at 2.30 Å and 1 Ta at 2.56 Å."}, "E": {"r2SCAN_energy_eV": 0.97, "is": "Mo 0.3 Å from a site of Ta, with a displaced Ta atom 2.4 Å from it. Nearest to the guest are 6 O at 2.00 to 2.19 Å and 1 Ta at 2.42 Å."}, "F": {"r2SCAN_energy_eV": 0.97, "is": "Mo on a site of Ta, with a displaced Li atom 3.0 Å from it, and a host atom on another element's site. Nearest to the guest are 6 O at 2.07 to 2.13 Å."}, "G": {"r2SCAN_energy_eV": 1.53, "is": "Mo between the sites, with a displaced Li atom 3.4 Å from it. Nearest to the guest are 5 O at 2.03 to 2.24 Å and 1 O at 2.54 Å."}, "H": {"r2SCAN_energy_eV": 2.35, "is": "Mo between the sites. Nearest to the guest are 6 O at 2.03 to 2.35 Å."}, "I": {"r2SCAN_energy_eV": 2.37, "is": "Mo between the sites, with a displaced Li atom 2.5 Å from it. Nearest to the guest are 5 O at 2.00 to 2.16 Å and 1 Li at 2.48 Å."}}, "hops": [{"hop": 1, "between": ["A", "G"], "largest_moves": "Mo by 1.3 Å", "r2SCAN_energies_along_it_eV": [0.0, 0.33, 1.9, 1.72, 1.53]}, {"hop": 2, "between": ["G", "B"], "largest_moves": "Mo by 1.3 Å", "r2SCAN_energies_along_it_eV": [1.53, 1.81, 2.16, 0.97, 0.18]}, {"hop": 3, "between": ["C", "B"], "largest_moves": "Li by 2.9 Å", "r2SCAN_energies_along_it_eV": [0.21, 0.37, 0.59, 0.71, 0.58, 0.34, 0.18]}, {"hop": 4, "between": ["C", "I"], "largest_moves": "Mo by 1.8 Å and Li by 1.6 Å", "r2SCAN_energies_along_it_eV": [0.21, 0.31, 0.95, 2.52, 2.48, 2.39, 2.38, 2.37], "is_the_highest": true, "its_moments_or_occupations_change_on_the_way": true}, {"hop": 5, "between": ["H", "I"], "largest_moves": "O by 0.5 Å and Mo by 0.4 Å", "r2SCAN_energies_along_it_eV": [2.35, 2.39, 2.39, 2.39, 2.37]}, {"hop": 6, "between": ["H", "D"], "largest_moves": "Mo by 1.5 Å", "r2SCAN_energies_along_it_eV": [2.35, 2.38, 2.51, 1.33, 0.47, 0.46]}], "a_sequence_of_hops_that_repeats": [1, 2, 3, 4, 5, 6, 6, 5, 4, 3, 2, 1], "at_the_highest_saddle": "Nearest to the guest are 5 O at 1.97 to 2.29 Å and 1 Li at 2.42 Å."}, "r2SCAN_as_relaxed_by_sites_in_the_supercell_eV": {"80": 2.55, "250": 2.52, "80, for the larger cell's form and saddle": 2.55}, "structures": {"about": "The cells are the host's r²SCAN ones. The atoms are those within 4.5 Å of the guest, in Å from it, as r²SCAN relaxed them. The saddle needn't lie beside the lowest form.", "space_group": "R3c (161)", "conventional_cell_ang": [[5.137, 0.0, 0.0], [-2.568, 4.449, 0.0], [0.0, 0.0, 13.802]], "supercell_ang": [[0.0, 0.0, -13.802], [0.0, 14.829, 4.601], [12.842, 7.414, -4.601]], "lowest_form": ["Mo 0.00 0.00 0.00", "O -0.94 -1.39 -1.31", "O 1.68 -0.14 -1.31", "O -0.82 1.50 -1.28", "O 0.93 1.64 1.01", "O 0.97 -1.62 1.00", "O -1.90 0.03 0.98", "Ta 0.01 -0.01 -2.65", "Li -2.63 1.52 -0.33", "Ta 0.01 3.05 -0.29", "Ta -2.64 -1.53 -0.30", "Ta 2.66 -1.53 -0.32", "O -1.58 2.75 1.02", "O -1.65 -2.73 1.03", "O 3.23 -0.07 1.03", "Ta -0.01 -3.00 2.01", "Li 0.01 -3.02 -1.98", "Li 2.62 1.51 -1.98", "Ta 2.63 1.47 2.00", "O -0.63 -1.52 3.32", "Ta -2.57 1.52 2.19", "O -3.49 -0.09 -1.28", "O 1.66 0.20 3.32", "O -0.97 1.34 3.36", "O 1.62 3.15 -1.29", "O 1.94 -3.00 -1.28", "Li -2.56 1.47 -2.40", "O 1.01 1.34 -3.58", "O 0.65 -1.54 -3.59", "O -1.65 0.22 -3.63", "Li -2.56 -1.52 2.70", "Li 2.60 -1.49 2.70", "Li 0.03 2.98 2.71", "Ta 0.04 -0.03 4.30"], "highest_saddle": ["Mo 0.00 0.00 0.00", "O -0.15 -1.62 -1.11", "O -1.03 0.68 1.61", "O -0.11 1.97 -0.78", "O 1.30 -1.17 1.27", "O -2.11 0.26 -0.84", "Li 1.10 0.49 -2.10", "Ta 0.79 0.41 2.48", "O 2.55 0.26 -0.88", "Ta -1.96 1.97 0.17", "O 1.80 1.72 1.48", "Li -1.90 -1.23 1.88", "Ta 0.84 -2.84 0.10", "Ta -1.83 -1.17 -2.31", "O -0.79 -2.83 1.40", "O -0.77 0.14 -3.26", "Li 0.76 3.31 0.74", "Li 3.32 -1.16 0.72", "O 2.43 -2.49 -0.90", "O -1.18 3.30 1.38", "O -0.22 -0.96 3.64", "Ta 3.32 1.82 0.05", "O 1.71 -0.91 -3.25", "O -2.76 -2.44 -1.00", "O 2.31 3.11 -0.92", "O 1.37 1.82 -3.29", "Ta 0.74 3.32 -2.26", "O -3.51 1.68 1.33", "Li -1.80 1.81 3.23", "O 0.11 1.77 3.78", "Li 0.71 -2.68 3.13", "O -3.77 -1.19 1.40", "Ta 3.33 -1.19 -2.26", "O -2.84 3.16 -0.95", "O 2.35 0.14 3.68", "O 0.10 -4.30 -0.88", "O -1.19 -2.69 -3.28", "O 4.23 0.52 1.37"]}, "warnings_in_any_run_including_those_set_aside": {"cutoff_below_recommended": "The cutoff of 420 eV is below the recommended 500 eV.", "changed_orbitals": "An atom's p, d or f electrons moved to other orbitals or atoms between two SCF runs.", "lost_moment": "An atom or the cell lost its initial magnetic moment.", "changed_spin": "The magnetic moment of an atom or the cell changed by 0.2 Bohr magnetons between two SCF runs.", "neb_electronic_states": "The barrier may be based on energies from two different electronic states.", "neb_end_point": "The last end point is at least 0.006 eV higher than another geometry on the same side of the energy maximum, so the barrier from this end point is underestimated.", "barrier_in_doubt": "The path is highest at an end point, so it has no barrier, to the accuracy of force_tolerance."}, "run_times": ["a first look at one charge, with several r²SCAN relaxations side by side, in our DFT code (81 atoms): 400 s on 16 vCPUs (AMD EPYC).", "a stretch of the search, which is many r²SCAN relaxations and elastic bands, in our DFT code, 7 runs (81 to 251 atoms): 1,255 to 6,785 s each on 16 vCPUs (AMD EPYC).", "r²SCAN single point, in our DFT code, 4 runs (81 atoms): 12 to 33 s each on 16 vCPUs (AMD EPYC).", "r²SCAN single point, at the higher cutoff and on the finer mesh, in our DFT code, 5 runs (251 atoms): 105 to 127 s each on 16 vCPUs (AMD EPYC).", "relaxations in r²SCAN and then in HSE06, in our DFT code, 2 runs (81 atoms): 148 to 150 s each on 16 vCPUs (AMD EPYC).", "elastic bands in r²SCAN and then in HSE06, with their ends' relaxations, in our DFT code, 3 runs (81 atoms): 611 to 1,106 s each on 16 vCPUs (AMD EPYC).", "HSE06 single point, in our DFT code (81 atoms): 82 s on 16 vCPUs (AMD EPYC)."]}